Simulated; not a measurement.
{"material": "amorphous Ta₉₀Ti₁₀ oxide", "nominal_atomic_percent": {"O": 71.01, "Ta": 26.09, "Ti": 2.9}, "how_its_cells_were_made": "The learned potential PET-MAD-S 1.6 cooled 6 melts of about 100 atoms (starting temperature 3700 to 4500 K) at 81 to 99 K/ps, with its pressure corrected to DFT's, to 45% of their starting temperature, and then to 300 K in a few ps. VASP, in r²SCAN+rVV10 without spin, then relaxed each glass's atoms and volume at 0 K. Springs kept the hot anions from pairing. So fast a quench leaves more disorder than a real glass has, and the composition may really crystallise or unmix.", "cell": "Number 2 of 6. One cell's values scatter about the glass's.", "atoms_in_the_cell": {"O": 71, "Ta": 26, "Ti": 3}, "structure": {"method": "A learned potential's quench, last relaxed in r²SCAN+rVV10 by our DFT code.", "cubic_cell_side_angstrom": 11.242, "positions_angstrom": {"O": [[3.95, 8.24, 4.38], [5.62, 9.62, 2.41], [6.92, 9.72, 8.92], [7.83, 2.67, 0.05], [8.51, 8.76, 6.68], [9.26, 6.99, 3.87], [0.87, 5.09, 6.12], [8.6, 8.86, 1.7], [4.12, 6.51, 10.66], [0.38, 6.77, 7.99], [4.77, 10.98, 4.4], [1.88, 8.79, 9.06], [10.45, 9.38, 4.78], [9.19, 10.82, 10.03], [2.55, 7.77, 1.18], [9.23, 7.95, 8.96], [4.21, 1.89, 10.72], [1.56, 6.95, 10.29], [0.07, 9.38, 10.86], [3.93, 6.11, 3.07], [10.57, 5.46, 1.83], [6.73, 5.22, 10.43], [2.44, 3.44, 2.88], [10.93, 9.67, 8.25], [6.14, 4.75, 3.44], [3.51, 10.57, 7.94], [7.41, 10.16, 4.49], [6.36, 7.98, 0.03], [3.93, 4.2, 5.13], [0.28, 4.21, 8.88], [1.18, 0.42, 0.85], [6.77, 0.59, 1.74], [1.8, 8.71, 6.65], [9.73, 6.24, 6.39], [7.59, 2.14, 5.58], [1.44, 0.14, 9.56], [7.12, 6.34, 5.82], [1.93, 2.47, 10.66], [6.63, 6.85, 8.36], [3.62, 0.48, 1.65], [4.02, 4.29, 9.17], [9.71, 4.36, 10.77], [8.62, 4.46, 4.48], [5.48, 3.21, 7.15], [2.5, 2.9, 7.25], [0.13, 7.93, 2.1], [11.05, 3.3, 4.04], [9.98, 3.22, 6.54], [8.63, 0.0, 7.16], [7.7, 6.44, 1.94], [8.81, 5.18, 8.39], [10.5, 6.99, 11.08], [1.52, 5.87, 2.65], [9.69, 0.76, 4.77], [1.55, 4.7, 0.3], [3.16, 6.01, 7.17], [6.52, 7.71, 3.69], [4.34, 4.15, 1.16], [4.61, 8.41, 9.16], [9.77, 0.35, 1.19], [1.41, 7.39, 4.72], [8.62, 2.45, 2.92], [5.6, 9.06, 6.44], [11.15, 2.91, 1.29], [7.78, 2.64, 8.66], [2.0, 9.47, 3.39], [3.42, 10.03, 10.92], [5.02, 2.31, 3.21], [1.21, 11.01, 6.08], [10.66, 1.74, 10.08], [5.85, 0.39, 7.54]], "Ta": [[8.33, 1.53, 1.4], [10.95, 11.22, 10.95], [1.07, 9.43, 4.97], [2.79, 0.59, 11.11], [3.48, 3.69, 10.84], [5.51, 9.21, 4.55], [0.14, 3.36, 10.59], [8.2, 6.91, 7.28], [0.9, 6.55, 0.82], [9.66, 7.17, 2.12], [4.28, 4.18, 3.27], [1.67, 10.38, 7.87], [7.51, 5.86, 4.01], [6.87, 8.27, 1.79], [8.1, 4.09, 9.91], [2.61, 7.46, 3.16], [3.73, 4.09, 7.11], [0.69, 4.0, 2.58], [5.1, 0.54, 2.71], [10.66, 4.81, 7.28], [6.79, 1.94, 7.24], [8.95, 10.39, 5.43], [3.15, 8.2, 10.41], [8.73, 9.86, 8.54], [11.18, 8.0, 9.45], [9.34, 2.69, 4.78]], "Ti": [[5.28, 9.88, 8.0], [5.78, 6.8, 9.98], [1.65, 6.71, 6.59]]}}, "density": {"method": "The volume that VASP's r²SCAN+rVV10 gave after the learned potential's quench.", "known_error": "It was 4% from the measured density (root mean square) in 45 oxide glasses and dense films.", "g_per_cm3": 6.99}, "thermal_conductivity": {"method": "Calculated by the harmonic theory of Allen and Feldman, in r²SCAN+rVV10 without spin, by our plane-wave PAW DFT code. That relaxed the cell's atoms again at its volume, to 0.003 eV/Å, and found its force constants by perturbation theory, at 500 eV and Γ. They were interpolated to 4×4×4 wavevectors, with the long-ranged forces of the Born charges. A mode's diffusivity sums its couplings to the others by the heat flux, and we gave that sum's delta function a Gaussian's standard deviation of 1.1 meV, which is four spacings of the lower half of the modes. The modes have Bose–Einstein statistics, and the structure is frozen at every temperature. Anharmonicity, the long free paths of sound waves, any electrons' heat and a film's interfaces are left out.", "known_error": "It usually reads low, and it failed its check on films. For about 55 bulk oxide glasses at room temperature, it gave a median 0.8 of the measured value, and 0.65 to 1.1 for eight in ten. About a quarter of those were measured as diffusivities, which we multiplied by our own heat capacities. For 19 oxide and nitride films the median was 0.8 too, but that range was 0.5 to 1.6, and it predicted the changes between one laboratory's films no better than assuming none. In–Zn and In–Ga–Zn oxides read 0.45 to 0.75, and no oxide of Hf or Zr could be checked. Other temperatures are nearly unchecked, and the cold values can be much lower still, as Si₃N₄'s was at 100 K.", "at_300_k_w_per_m_k": 0.614, "along_x_y_and_z_at_300_k_w_per_m_k": [0.633, 0.59, 0.62], "by_temperature_w_per_m_k": {"100 K": 0.323, "150 K": 0.433, "200 K": 0.512, "250 K": 0.571, "300 K": 0.614, "400 K": 0.671, "500 K": 0.705, "600 K": 0.726}}, "dielectric_response": {"method": "Perturbation theory in r²SCAN+rVV10 by our DFT code, on a shifted 2×2×2 mesh, with the ions' part from the harmonic modes at Γ. One soft mode can dominate that part in a cell.", "known_error": "These weren't themselves checked against measurements. In 356 oxide cells both constants were a median 2% above those of a method in VASP, whose static constant erred by about 25% against measured oxides. That one was 1.6 to 1.8 times too high for five of nine films with much La or Zr, and only 0.4 to 0.6 of the four highest measured constants, those of Nb₂O₅, SrTa₂O₆, LaLuO₃ and a bismuth borate.", "electronic_dielectric_constant": 4.22, "static_dielectric_constant": 18.8, "mean_born_charges_e": {"O": -2.46, "Ta": 6.11, "Ti": 5.27}}, "run_times": ["r²SCAN+rVV10 relaxation, perturbation theory with a field and Allen–Feldman sums in our DFT code (100 atoms): 573 s on 16 vCPUs (AMD EPYC)."]}